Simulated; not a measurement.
{"formula": "SrCu(SeO4)2", "space_group": "P-1", "property": "relaxed structure and formation energy", "method": {"name": "r²SCAN", "program": "dft", "known_error": "On oxides and halides in our tests, it missed measured formation enthalpies by 0.07 eV per atom and volumes by 1% on average. Its competing phases and elements may have used any of our builds. Put on one zero, their energies agreed within 0.13 meV per atom in nine of ten, but about one magnetic run in fifty ended in another state."}, "notes": ["A learned potential took the relaxation's first steps, and DFT finished it. No distortion of lower symmetry was looked for, except any that an order of spins or orbitals brings, so the crystal may be unstable against one.", "The hull is built from a list of measured and predicted phases of these elements, in the same method. Most of those were relaxed by a learned potential and then loosely by DFT, which in a few left the potential's cell as it was.", "In our tests the cohesive energies of 22 transition metals missed by 0.4 eV per atom on average, and a compound carries its elements' errors in proportion.", "A label such as O1 counts that element's sites, in the structure's order.", "The formation energy is relative to fcc Sr (ferromagnetic in r²SCAN, unlike the real metal; the moments lower that metal by about 8 meV per Sr atom), fcc Cu, trigonal Se and O₂ molecules.", "Our list of phases has no other structure of this formula, so none was compared.", "Its gap is called direct or indirect in the zone of the magnetic cell, which is twice as large as the crystal's primitive cell and folds its bands.", "r²SCAN can choose the wrong magnetic order, or give one to a crystal that really has none."], "caution": "Some of these results are doubtful; see the notes after them.", "values": {"formation_energy_eV_per_atom": -1.21, "energy_above_hull_meV_per_atom": 65, "cohesive_energy_eV_per_atom": 4.0, "band_gap_eV": 1.34, "gap_is_direct": false, "least_direct_gap_eV": 1.35, "density_g_per_cm3": 4.69, "volume_Å3_per_atom": 12.89, "magnetic_order": "antiferromagnetic", "kind_of_order_is_decided_in_this_method": false, "net_moment_μB_per_formula_unit": 0.0, "dimensions_of_bonding": 3, "is_polar": false, "nearest_neighbours_Å": {"Se–O": 1.63, "Cu–O": 1.97, "Sr–O": 2.78}, "neighbours": {"Sr": "12 O at 2.78 to 3.09 Å [SrO₁₂ cuboctahedron]", "Cu": "6 O (2 at 1.97, 2 at 1.98 and 2 at 2.36 Å) [CuO₆ octahedron, uneven bonds, angles 85 to 95°]", "Se": "4 O (1 at 1.63, 1 at 1.65 and 2 at 1.66 Å) [SeO₄ tetrahedron, angles 105 to 113°]", "O1 and O4": "1 Se at 1.66 Å, 1 Cu at 1.97 to 1.98 Å (Se–O–Cu 124 to 126°) and 1 Sr at 2.91 to 3.09 Å", "O2": "1 Se at 1.63 Å, 1 Cu at 2.36 Å (Se–O–Cu 123°) and 1 Sr at 2.78 Å", "O3": "1 Se at 1.65 Å and 3 Sr (1 at 2.81, 1 at 2.87 and 1 at 2.92 Å)"}, "shortest_distances_of_other_pairs_Å": {"Sr–Se": 3.33}, "lowest_mixture_of_other_formulas": [{"formula": "CuSeO4", "space_group": "Pnma", "share_of_atoms": 0.5, "formation_energy_eV_per_atom": -0.693, "structure_is_from": "the Materials Project"}, {"formula": "SrSeO4", "space_group": "P2_1/c", "share_of_atoms": 0.5, "formation_energy_eV_per_atom": -1.856, "structure_is_from": "the Materials Project"}], "energy_above_that_mixture_meV_per_atom": 65}, "structure": {"cell": {"a": 4.877, "b": 4.908, "c": 7.768, "alpha": 75.76, "beta": 71.83, "gamma": 61.83}, "sites": [["Sr", "1a", 0, 0, 0], ["Cu", "1h", 0.5, 0.5, 0.5], ["Se", "2i", 0.2239, 0.2593, 0.2661], ["O", "2i", 0.121, 0.4463, 0.6602], ["O", "2i", 0.2011, 0.9265, 0.3131], ["O", "2i", 0.3082, 0.3331, 0.0416], ["O", "2i", 0.4719, 0.7583, 0.6706]], "relaxed_in": "r²SCAN", "before_relaxation": {"source": "a calculated one from the Alexandria database", "space_group": "R-3", "cell": {"a": 5.004, "c": 22.289}, "sites": [["Sr", "3a", 0, 0, 0], ["Cu", "3b", 0, 0, 0.5], ["Se", "6c", 0, 0, 0.2438], ["O", "6c", 0, 0, 0.3192], ["O", "18f", 0.002, 0.3249, 0.2235]]}}, "notes_on_the_results": {"notes": ["The crystal's relaxation began in space group R-3 with 12 atoms in the primitive cell, and didn't keep that symmetry.", "Through its 12 O, Sr shares edges with 6 Sr and 6 Se, and corners with 6 Cu. Through its 6 O, Cu shares corners with 6 Sr and 6 Se. Through its 4 O, Se shares edges with 3 Sr, and corners with 3 Cu.", "The magnetic order is undecided, since the lowest states are too close to rank with confidence.", "The starting structure's symmetry leaves electrons in a partly filled degenerate level, so strains that split it were tried too, and led to this state.", "Without a U, the gap in r²SCAN of a compound with moments on an open d shell can be several times too narrow."]}, "run_times": {"relaxation_and_ground_state": ["The learned potential PET-MAD, first guess at the structure, which DFT may not use (12 atoms): 10 s on 4 vCPUs (AMD EPYC).", "r²SCAN single point, 3 runs (12 atoms): from 9 s (196 k-points, light settings) to 15 s (196 k-points, spin-polarised, light settings) on 4 vCPUs (AMD EPYC), summing to 35 s.", "r²SCAN single point, 21 runs (spin-polarised): from 4 s (24 atoms, 98 k-points, light settings) to 29 s (24 atoms, 128 k-points, light settings) on 16 vCPUs (AMD EPYC), summing to 4.5 min.", "r²SCAN relaxation, 3 runs (spin-polarised): from 14 s (12 atoms, 256 k-points, 6 steps) to 45 s (24 atoms, 72 k-points, 13 steps) on 16 vCPUs (AMD EPYC), summing to 99 s.", "r²SCAN single point with band energies, 2 runs (24 atoms, 140 k-points, spin-polarised): 43 s (bands at 60 k-points) and 54 s (bands at 135 k-points) on 16 vCPUs (AMD EPYC).", "Together these used 2.1 vCPU-hours."]}}